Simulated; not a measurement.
{"material": "amorphous LuScO₃ on GaN", "family": "amorphous insulators on GaN and silicon carbide", "design": {"channel": "GaN", "host": "Lu", "guest": "Sc", "share": 0.5, "nitrogen": 0}, "what": "one cell of amorphous LuScO₃", "formula": "Lu21Sc21O63", "method": "Quenched from the melt with the learned potential PET-MAD, which also gave the vibrations, and relaxed with its cell in r²SCAN (our DFT code). The gap with vibrations is from one snapshot, so its difference from the gap at rest is noisy. A gap is at Γ. It passes over one filled level for every 20 anions, and up to as many empty ones that are spread over fewer than ten atoms. The optical permittivity is from r²SCAN in VASP.", "check_against_measurements": {"summary": "Barriers for holes were compared with 18 photoemission values from three groups, mostly of simple oxides on GaN. A change of insulator within one group's values was 0.63 eV off, against 1.03 eV for predicting no change, but among the metal oxides alone it was hardly better than predicting no change. Barriers for electrons failed the same check (1.6 eV off, no better than no change), and oxynitrides, the interface's own dipole and the other properties are unchecked.", "properties": {"barrier for holes": {"bar": "missed, with an error in a change of 0.63 eV, where 0.5 was allowed and predicting no change gives 1.03", "least_change_taken_as_resolved": "0.65 eV"}}, "failed": {"barrier for electrons": "an error in a change of 1.63 eV, against a bar of 0.50 and 1.60 for predicting no change"}}, "caveats": ["The hybrid's gaps of these glasses can miss those of real films by about 2 eV either way. Silica's is 9.9 eV against a measured 8.9 (Afanas'ev and Stesmans, 2000), and MgO's barriers on GaN are 2.3 eV for holes and 0.1 for electrons, against a measured 1.2 and 2.8 (Supardan and colleagues, 2019)."], "caution": "Some of these results are doubtful; see the notes after them.", "quench_ps": 14.4, "partly_crystallised": false, "density_g_cm3": 6.849, "optical_permittivity_zz": 3.949, "gap_ev": {"r2scan": 4.221, "hse06": 5.401, "dielectric_dependent_pbe0": 6.173, "dielectric_dependent_pbe0_with_vibrations": 5.879}, "cations": {"Lu": {"anions_around": 6.19, "median_bond_angstrom": 2.22}, "Sc": {"anions_around": 5.905, "median_bond_angstrom": 2.121}}, "largest_force_left_ev_angstrom": 0.025, "structure_from_learned_potential": {"lattice_angstrom": [[11.132, 0.0, 0.0], [0.0, 11.132, 0.0], [0.0, 0.0, 11.132]], "sites_fractional": [["O", 0.5047, 0.7644, 0.2472], ["Lu", 0.1083, 0.8908, 0.3126], ["Lu", 0.5595, 0.368, 0.1691], ["Sc", 0.796, 0.2677, 0.0528], ["Lu", 0.708, 0.7723, 0.3087], ["O", 0.075, 0.837, 0.9211], ["O", 0.6215, 0.2487, 0.0207], ["Lu", 0.3304, 0.1664, 0.2734], ["O", 0.3884, 0.2796, 0.1327], ["O", 0.2796, 0.5329, 0.8157], ["Lu", 0.868, 0.0221, 0.273], ["O", 0.6939, 0.9511, 0.2217], ["O", 0.6258, 0.6726, 0.4514], ["Lu", 0.9164, 0.7864, 0.0287], ["O", 0.0175, 0.0396, 0.4104], ["O", 0.1998, 0.0684, 0.6282], ["O", 0.1657, 0.5367, 0.5454], ["O", 0.4085, 0.7018, 0.5515], ["O", 0.5338, 0.5375, 0.2351], ["Lu", 0.1427, 0.9798, 0.0346], ["O", 0.7601, 0.1112, 0.4175], ["O", 0.0489, 0.0664, 0.8785], ["Lu", 0.3495, 0.9658, 0.5321], ["O", 0.9231, 0.5844, 0.5806], ["O", 0.4311, 0.022, 0.7037], ["O", 0.8354, 0.1927, 0.8799], ["O", 0.2253, 0.0256, 0.2073], ["Sc", 0.8789, 0.5324, 0.1736], ["O", 0.8341, 0.8725, 0.4125], ["O", 0.496, 0.4652, 0.9984], ["O", 0.9908, 0.9271, 0.1567], ["Sc", 0.3941, 0.6446, 0.7257], ["Sc", 0.4117, 0.8977, 0.8601], ["Sc", 0.874, 0.0193, 0.8241], ["O", 0.9784, 0.3779, 0.7689], ["O", 0.9779, 0.3341, 0.4264], ["O", 0.7355, 0.0019, 0.6873], ["O", 0.2841, 0.7836, 0.8077], ["Sc", 0.5936, 0.0784, 0.7513], ["O", 0.2921, 0.862, 0.3756], ["Lu", 0.1356, 0.9196, 0.7439], ["Sc", 0.5689, 0.3833, 0.853], ["O", 0.951, 0.8945, 0.6918], ["O", 0.0182, 0.6178, 0.0503], ["O", 0.0468, 0.4807, 0.247], ["O", 0.725, 0.364, 0.5333], ["Sc", 0.1449, 0.4523, 0.7179], ["Lu", 0.545, 0.2868, 0.514], ["O", 0.5964, 0.2537, 0.3286], ["Sc", 0.3675, 0.8806, 0.2057], ["Sc", 0.9172, 0.7151, 0.7049], ["Lu", 0.8143, 0.2928, 0.7052], ["O", 0.1889, 0.8345, 0.5853], ["O", 0.4238, 0.2655, 0.8712], ["Sc", 0.5898, 0.0559, 0.3483], ["Sc", 0.2272, 0.7039, 0.4792], ["O", 0.5496, 0.9279, 0.4759], ["Lu", 0.795, 0.3065, 0.358], ["O", 0.8015, 0.929, 0.9598], ["O", 0.4225, 0.1338, 0.4455], ["Sc", 0.5847, 0.7921, 0.5864], ["Sc", 0.1646, 0.6209, 0.2032], ["O", 0.0802, 0.7, 0.3606], ["O", 0.29, 0.5767, 0.3403], ["O", 0.471, 0.0426, 0.1973], ["Sc", 0.9168, 0.5123, 0.8849], ["Lu", 0.0332, 0.2534, 0.92], ["O", 0.6239, 0.7064, 0.9906], ["O", 0.4476, 0.4391, 0.4731], ["Lu", 0.2936, 0.1817, 0.7533], ["O", 0.2289, 0.3143, 0.6075], ["O", 0.6082, 0.251, 0.7062], ["Lu", 0.6314, 0.8891, 0.0454], ["Lu", 0.4718, 0.64, 0.0854], ["Sc", 0.663, 0.6491, 0.826], ["Lu", 0.1745, 0.6703, 0.9259], ["Lu", 0.7455, 0.5535, 0.5343], ["Lu", 0.4579, 0.1389, 0.0152], ["O", 0.8326, 0.5307, 0.361], ["O", 0.2774, 0.5687, 0.0665], ["O", 0.8434, 0.6803, 0.8696], ["Sc", 0.4672, 0.6115, 0.3778], ["Lu", 0.0806, 0.1902, 0.5211], ["O", 0.9247, 0.3927, 0.0213], ["O", 0.0513, 0.6044, 0.7901], ["Sc", 0.8575, 0.9983, 0.5444], ["O", 0.5606, 0.0103, 0.9149], ["O", 0.7455, 0.4527, 0.8291], ["O", 0.811, 0.6996, 0.1678], ["O", 0.7334, 0.7059, 0.6616], ["Lu", 0.3043, 0.3907, 0.9864], ["O", 0.5241, 0.7765, 0.7621], ["O", 0.7526, 0.3948, 0.1802], ["O", 0.8964, 0.2026, 0.201], ["O", 0.2042, 0.7949, 0.1494], ["Sc", 0.0034, 0.5308, 0.429], ["O", 0.1908, 0.3151, 0.8444], ["O", 0.5346, 0.5332, 0.7517], ["Sc", 0.0607, 0.3016, 0.2327], ["Sc", 0.2713, 0.416, 0.4579], ["O", 0.1446, 0.2675, 0.081], ["O", 0.2974, 0.0405, 0.9152], ["O", 0.9274, 0.1506, 0.6329], ["O", 0.4272, 0.8395, 0.032], ["O", 0.1992, 0.2781, 0.3555]]}, "structure_after_r2scan": {"lattice_angstrom": [[11.577, -0.321, -0.091], [-0.321, 11.117, -0.012], [-0.091, -0.012, 10.608]], "sites_fractional": [["O", 0.4816, 0.7671, 0.2549], ["Lu", 0.1075, 0.8814, 0.3219], ["Lu", 0.5694, 0.3847, 0.1729], ["Sc", 0.7963, 0.296, 0.0289], ["Lu", 0.6878, 0.744, 0.2993], ["O", 0.0942, 0.8458, 0.9221], ["O", 0.6229, 0.2632, 0.0143], ["Lu", 0.3066, 0.1793, 0.2614], ["O", 0.3955, 0.2915, 0.1278], ["O", 0.3149, 0.5481, 0.816], ["Lu", 0.8641, 0.0184, 0.2474], ["O", 0.6883, 0.9378, 0.2093], ["O", 0.5989, 0.6835, 0.4745], ["Lu", 0.9387, 0.7897, 0.0259], ["O", 0.9968, 0.0243, 0.4081], ["O", 0.1959, 0.0546, 0.6107], ["O", 0.1423, 0.5146, 0.5459], ["O", 0.3679, 0.6419, 0.5555], ["O", 0.5609, 0.562, 0.2422], ["Lu", 0.1444, 0.0074, 0.0382], ["O", 0.7649, 0.1002, 0.3992], ["O", 0.063, 0.0732, 0.854], ["Lu", 0.3617, 0.9922, 0.5252], ["O", 0.8947, 0.5396, 0.6163], ["O", 0.4175, 0.0519, 0.7081], ["O", 0.8479, 0.1988, 0.8763], ["O", 0.2312, 0.009, 0.2254], ["Sc", 0.8777, 0.5534, 0.1938], ["O", 0.7735, 0.8562, 0.4437], ["O", 0.5177, 0.4787, 0.9916], ["O", 0.0006, 0.9295, 0.1596], ["Sc", 0.4377, 0.6421, 0.7179], ["Sc", 0.4066, 0.9069, 0.8442], ["Sc", 0.882, 0.0308, 0.8077], ["O", 0.9968, 0.3798, 0.7761], ["O", 0.9583, 0.3248, 0.4344], ["O", 0.7325, 0.9864, 0.6819], ["O", 0.2802, 0.8065, 0.7674], ["Sc", 0.5914, 0.0697, 0.7225], ["O", 0.2765, 0.8506, 0.4138], ["Lu", 0.1235, 0.9102, 0.728], ["Sc", 0.5835, 0.3695, 0.8481], ["O", 0.9383, 0.902, 0.6888], ["O", 0.0176, 0.6199, 0.0674], ["O", 0.0297, 0.4776, 0.2645], ["O", 0.7161, 0.3655, 0.5228], ["Sc", 0.1597, 0.4564, 0.731], ["Lu", 0.5354, 0.2864, 0.507], ["O", 0.5976, 0.2431, 0.3219], ["Sc", 0.356, 0.8754, 0.198], ["Sc", 0.9331, 0.7086, 0.6928], ["Lu", 0.833, 0.3126, 0.6946], ["O", 0.0847, 0.7597, 0.6053], ["O", 0.4281, 0.2754, 0.8551], ["Sc", 0.5957, 0.0501, 0.331], ["Sc", 0.2076, 0.6912, 0.5006], ["O", 0.5502, 0.9797, 0.501], ["Lu", 0.7865, 0.2889, 0.3547], ["O", 0.8275, 0.9343, 0.959], ["O", 0.3937, 0.1599, 0.4392], ["Sc", 0.6441, 0.8311, 0.5899], ["Sc", 0.1571, 0.6114, 0.2087], ["O", 0.0745, 0.6898, 0.3613], ["O", 0.2766, 0.5667, 0.343], ["O", 0.4614, 0.0417, 0.1927], ["Sc", 0.9562, 0.517, 0.9063], ["Lu", 0.0391, 0.2497, 0.9225], ["O", 0.6194, 0.7173, 0.9686], ["O", 0.4417, 0.4283, 0.4497], ["Lu", 0.2808, 0.1776, 0.7624], ["O", 0.2193, 0.3071, 0.6154], ["O", 0.626, 0.2441, 0.7057], ["Lu", 0.6605, 0.8973, 0.0134], ["Lu", 0.4758, 0.6495, 0.0814], ["Sc", 0.7026, 0.6223, 0.8433], ["Lu", 0.214, 0.7005, 0.9327], ["Lu", 0.7207, 0.5572, 0.5439], ["Lu", 0.4658, 0.1438, 0.0133], ["O", 0.8242, 0.5757, 0.3734], ["O", 0.2881, 0.5699, 0.0737], ["O", 0.872, 0.6705, 0.8728], ["Sc", 0.4493, 0.6122, 0.3858], ["Lu", 0.0763, 0.1876, 0.5188], ["O", 0.9606, 0.3808, 0.0426], ["O", 0.0863, 0.5996, 0.8149], ["Sc", 0.8568, 0.9957, 0.5352], ["O", 0.5635, 0.0166, 0.9061], ["O", 0.766, 0.4375, 0.874], ["O", 0.8097, 0.7125, 0.1546], ["O", 0.7478, 0.7093, 0.6773], ["Lu", 0.3361, 0.412, 0.9723], ["O", 0.5194, 0.8132, 0.7274], ["O", 0.7595, 0.4071, 0.1831], ["O", 0.8757, 0.1992, 0.1867], ["O", 0.1996, 0.7852, 0.1557], ["Sc", 0.9864, 0.5193, 0.4506], ["O", 0.2008, 0.323, 0.8666], ["O", 0.5796, 0.526, 0.7285], ["Sc", 0.0342, 0.3015, 0.2218], ["Sc", 0.2636, 0.414, 0.4586], ["O", 0.1235, 0.1996, 0.1019], ["O", 0.3068, 0.0488, 0.9322], ["O", 0.9201, 0.1531, 0.6333], ["O", 0.3936, 0.8126, 0.0104], ["O", 0.1769, 0.2793, 0.353]]}, "notes_on_the_results": {"known_limit": "Against 12 measured cases on GaN and SiC, ten of this method's conduction edges were within about 0.8 eV, as often high as low. MgO's was about 3 eV too low, and that of an oxide of Al and Ti 1.5 eV too high. So a change in the barrier for electrons between insulators was no better than predicting none. "}, "run_times": ["r²SCAN and HSE06 on the channel's crystal in our DFT code (4 atoms): 11 s on 16 vCPUs (Intel Xeon).", "melt, quench and vibrations of the glass with PET-MAD, 6 runs (105 atoms): 1,645 to 2,265 s each on 4 vCPUs (AMD EPYC).", "r²SCAN relaxation of the glass in our DFT code, 6 runs (105 atoms): 235 to 772 s each on 16 vCPUs (AMD EPYC, Intel Xeon).", "levels of the glass in our DFT code, once with HSE06 and twice with dielectric-dependent PBE0, 6 runs (105 atoms): 438 to 767 s each on 16 vCPUs (AMD EPYC, Intel Xeon).", "melt and quench of the insulator on the channel with PET-MAD, 10 runs (287 atoms): 771 to 1,441 s each on 16 vCPUs (AMD EPYC, Intel Xeon).", "r²SCAN relaxation of the stack in our DFT code, 10 runs (377 atoms): 451 to 711 s each on 16 vCPUs (AMD EPYC, Intel Xeon)."]}